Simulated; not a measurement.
{"formula": "Ca2MgSi2", "space_group": "C2/m", "property": "plasma frequency and Fermi velocity", "method": {"name": "r²SCAN", "program": "The DFT code and BoltzTraP2 26.3.1", "known_error": "In our tests on 28 metals, its plasma frequencies missed the measured ones by 13% in the median and were mostly too high, most of all in the magnets Fe and FeSn, at 1.7 and 2.6 times the measured."}, "notes": ["BoltzTraP2 interpolated the bands from 663 irreducible k-points. The sums over the Fermi surface are at 300 K, without spin–orbit coupling. The plasma frequency is Drude's, unscreened. All electrons are taken to have one mean free path λ, which isn't calculated. Correlations that make electrons heavier are left out."], "caution": "Some of these results are doubtful; see the notes after them.", "structure": {"cell": {"a": 11.314, "b": 4.492, "c": 10.591, "beta": 119.77}, "sites": [["Ca", "4i", 0.0131, 0, 0.1852], ["Ca", "4i", 0.1803, 0, 0.5999], ["Mg", "4i", 0.2799, 0, 0.1276], ["Si", "4i", 0.3756, 0, 0.9334], ["Si", "4i", 0.4834, 0, 0.6081]], "relaxed_in": "r²SCAN", "starting_structure": "a calculated one from the Alexandria database"}, "values": {"plasma_frequency_eV": 1.15, "rms_fermi_velocity_1e5_m_per_s": 2.44, "resistivity_times_mean_free_path_1e-16_ohm_m2": 103, "lowest_plasma_frequency_eV": 0.85, "highest_plasma_frequency_eV": 1.27, "resistivity_times_mean_free_path_along_best_axis_1e-16_ohm_m2": 89.4, "resistivity_times_mean_free_path_along_worst_axis_1e-16_ohm_m2": 146}, "ground_state": {"method": "r²SCAN", "program": "dft", "energy_above_hull_meV_per_atom": 63, "magnetic_order": "none"}, "notes_on_the_results": {"notes": ["The plasma frequency is 1.27 eV normal to the bc plane, 1.27 along b and 0.85 along c, with a root mean square of 1.15. On their own k-mesh, these sums have 0.20 states per eV and atom at the Fermi level.", "The resistivity times λ is 89.4 × 10⁻¹⁶ Ω m² along b, 89.8 at 5° from the normal to the bc plane and 146 at 5° from c, with a harmonic mean of 103.", "In this method it has few carriers, whose number rests on a slight overlap of the bands, so these figures are only rough."]}, "run_times": {"this_property": ["r²SCAN single point with band energies, 5 runs (10 atoms, 225 k-points): from 10 s (bands at 112 k-points) to 17 s (bands at 663 k-points) on 16 vCPUs (AMD EPYC), summing to 63 s.", "BoltzTraP2, band interpolation and Boltzmann transport, 3 runs (10 atoms, 6 bands): from 2 s (112 irreducible k-points) to 6 s (663 irreducible k-points) on 4 vCPUs (AMD EPYC), summing to 11 s.", "Together these used 18 vCPU-minutes."]}}